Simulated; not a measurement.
{"formula": "Ca3Pd5Al6", "space_group": "Pmmn", "property": "relaxed structure and formation energy", "method": {"name": "r²SCAN", "program": "dft", "known_error": "On alloys and other crystals with few anions or none in our tests, it missed measured formation enthalpies by 0.05 eV per atom and volumes by 1.5% on average. Its competing phases and elements may have used any of our builds. Put on one zero, their energies agreed within 0.13 meV per atom in nine of ten, but about one magnetic run in fifty ended in another state."}, "notes": ["A learned potential took the relaxation's first steps, and DFT finished it. No distortion of lower symmetry was looked for, except any that an order of spins or orbitals brings, so the crystal may be unstable against one.", "The hull is built from a list of measured and predicted phases of these elements, in the same method. Most of those were relaxed by a learned potential and then loosely by DFT, which in a few left the potential's cell as it was.", "In our tests the cohesive energies of 22 transition metals missed by 0.4 eV per atom on average, and a compound carries its elements' errors in proportion.", "The states at the Fermi level are averaged over about 0.1 eV.", "A label such as Ca1 counts that element's sites, in the structure's order.", "The formation energy is relative to fcc Ca, fcc Pd (ferromagnetic in r²SCAN, unlike the real metal; the moments lower that metal by about 10 meV per Pd atom) and fcc Al.", "Our list of phases has no other structure of this formula, so none was compared."], "values": {"formation_energy_eV_per_atom": -0.764, "energy_above_hull_meV_per_atom": 45, "cohesive_energy_eV_per_atom": 4.21, "band_gap_eV": 0.0, "states_at_fermi_level_per_eV_per_atom": 0.44, "unenhanced_sommerfeld_coefficient_mJ_per_K2_per_mol_of_atoms": 1.05, "density_g_per_cm3": 5.25, "volume_Å3_per_atom": 18.41, "magnetic_order": "none", "dimensions_of_bonding": 3, "is_polar": false, "nearest_neighbours_Å": {"Pd–Al": 2.54, "Ca–Pd": 2.99, "Ca–Al": 3.0}, "neighbours": {"Ca1": "6 Pd (2 at 2.99 and 4 at 3.22 Å) and 10 Al at 3.32 to 3.59 Å", "Ca2": "8 Al at 3.00 to 3.22 Å and 6 Pd (2 at 3.03, 2 at 3.08 and 2 at 3.29 Å)", "Pd1": "6 Al (2 at 2.61, 2 at 2.63 and 2 at 3.07 Å), 2 Pd at 2.90 Å and 4 Ca at 3.29 Å [distorted cuboctahedron]", "Pd2": "5 Al (1 at 2.58 and 4 at 2.59 Å), 2 Pd at 2.90 and 2.91 Å and 3 Ca (1 at 2.99 and 2 at 3.08 Å)", "Pd3": "5 Al at 2.54 to 2.74 Å and 4 Ca (2 at 3.03 and 2 at 3.22 Å)", "Al1": "6 Pd (4 at 2.59 and 2 at 3.07 Å), 2 Al at 2.78 Å and 4 Ca (2 at 3.00 and 2 at 3.59 Å)", "Al2": "4 Pd (2 at 2.57 and 2 at 2.63 Å), 4 Al at 2.90 Å and 4 Ca (2 at 3.22 and 2 at 3.54 Å)", "Al3": "4 Pd (2 at 2.54, 1 at 2.61 and 1 at 2.64 Å), 2 Al at 2.90 Å and 4 Ca (2 at 3.12, 1 at 3.14 and 1 at 3.32 Å) [2 more Al at 3.25 Å]", "Al4": "4 Pd (1 at 2.58, 2 at 2.59 and 1 at 2.74 Å), 3 Al (1 at 2.78 and 2 at 3.08 Å) and 5 Ca (2 at 3.10, 1 at 3.16 and 2 at 3.49 Å)"}, "shortest_distances_of_other_pairs_Å": {"Ca–Ca": 3.93}, "lowest_mixture_of_other_formulas": [{"formula": "CaPd2Al3", "space_group": "P6/mmm", "share_of_atoms": 0.714, "formation_energy_eV_per_atom": -0.808}, {"formula": "Ca2Pd2Al", "space_group": "C2/c", "share_of_atoms": 0.238, "formation_energy_eV_per_atom": -0.787, "structure_is_from": "the Materials Project"}, {"formula": "PdAl", "space_group": "P2_13", "share_of_atoms": 0.048, "formation_energy_eV_per_atom": -0.926, "structure_is_from": "the Materials Project"}], "energy_above_that_mixture_meV_per_atom": 45}, "structure": {"origin_choice": 2, "cell": {"a": 4.242, "b": 12.789, "c": 9.504}, "sites": [["Ca", "2a", 0.25, 0.25, 0.2307], ["Ca", "4e", 0.25, 0.5571, 0.2532], ["Pd", "2a", 0.25, 0.25, 0.6924], ["Pd", "4e", 0.25, 0.1361, 0.9564], ["Pd", "4e", 0.25, 0.5897, 0.6343], ["Al", "2b", 0.25, 0.75, 0.0735], ["Al", "2b", 0.25, 0.75, 0.4712], ["Al", "4e", 0.25, 0.096, 0.5121], ["Al", "4e", 0.25, 0.5643, 0.9207]], "relaxed_in": "r²SCAN", "before_relaxation": {"source": "a calculated one from the Alexandria database", "space_group": "Pmmn", "origin_choice": 2, "cell": {"a": 4.238, "b": 12.908, "c": 9.605}, "sites": [["Ca", "2a", 0.25, 0.25, 0.231], ["Ca", "4e", 0.25, 0.5587, 0.2526], ["Pd", "2a", 0.25, 0.25, 0.6903], ["Pd", "4e", 0.25, 0.1354, 0.9558], ["Pd", "4e", 0.25, 0.5902, 0.6362], ["Al", "2b", 0.25, 0.75, 0.0683], ["Al", "2b", 0.25, 0.75, 0.4737], ["Al", "4e", 0.25, 0.0943, 0.5124], ["Al", "4e", 0.25, 0.5643, 0.9185]]}}, "notes_on_the_results": {"notes": ["No lower state came from starting with parallel or opposed spins."]}, "run_times": {"relaxation_and_ground_state": ["The learned potential PET-MAD, first guess at the structure, which DFT may not use (28 atoms): 12 s on 4 vCPUs (AMD EPYC).", "r²SCAN single point (28 atoms, 20 k-points, spin-polarised): 19 s on 4 vCPUs (AMD EPYC).", "r²SCAN single point, 15 runs: from 10 s (28 atoms, 72 k-points, light settings) to 47 s (28 atoms, 72 k-points, spin-polarised, light settings) on 16 vCPUs, summing to 7.5 min.", "r²SCAN relaxation, 2 runs (28 atoms): 34 s (168 k-points, 5 steps) and 47 s (84 k-points, 6 steps) on 16 vCPUs (Intel Xeon).", "r²SCAN single point with band energies (28 atoms, 84 k-points, bands at 117 k-points): 63 s on 16 vCPUs (Intel Xeon).", "Together these used 2.7 vCPU-hours."]}}